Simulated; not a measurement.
{"series": "Al(N(CH3)2)Br* → Al(N(CH3)2)* + Br*, on the clean faces of conductors", "what_changes": "the face", "about": "These values are gathered from the members' own records, and the series may have further members that aren't given here. A pair of members is compared in the methods that have both. The methods disagree on it if two put it in opposite orders, each by more than any stated margin, and it's otherwise too close to tell if one is within that margin. Signs are counted likewise. A percentage is null where the mean size is within the margin. Agreement between methods doesn't show that they're right.", "quantities": [{"quantity": "the reaction's energy, in eV", "methods_and_checks": ["Plane-wave PAW DFT. rev-vdW-DF2 made the structures and vibrations, from starts that learned potentials proposed, and r²SCAN+rVV10, optB88-vdW and RPBE are single points on those structures. optB88-vdW is close kin to rev-vdW-DF2, so their agreement shows little, and RPBE has no dispersion, so it binds large fragments too weakly. A star marks what is adsorbed. Each fragment is alone in its cell on a clean face, where a film that grows is crowded and rough. Energies are electronic, with no zero-point energy unless they say so. Against 9 binding energies of H, O and small molecules on Ru, Rh and Ir, derived from measurements, the mean absolute error was 0.33 eV (29% of the mean size) in rev-vdW-DF2, 0.49 (43%) in r²SCAN+rVV10, 0.33 (29%) in optB88-vdW and 0.29 (25%) in RPBE. In rev-vdW-DF2, all of them were too strong. RPBE's error is mostly that of NH₃ and two alkanes, which it binds too weakly or not at all. In rev-vdW-DF2, 7 differences between them of over 0.2 eV (0.61 on average) were 25% off, and 100% had the right sign. So rev-vdW-DF2 missed our pass mark (0.2 eV and 25%, with differences under 50% off and 85% right in sign). Trends between faces are barely tested. No measured case had a halogen, a precursor or a large ligand, or was on Mo or a compound. In all 26 whole reactions that were checked against tabulated enthalpies (of metal halides, carbonyls and RuO₄), all four methods put the way from the gaseous precursor to the film too far uphill, by a mean 1.6 to 1.9 eV a molecule (47% to 57% of the mean size). Their spread doesn't show this error, and how it's shared among the steps is unknown."], "members": [{"member": "Al₃Sc(111)", "rev-vdW-DF2": 0.2, "r²SCAN+rVV10": 0.15, "optB88-vdW": 0.25, "RPBE": -0.03}, {"member": "Al₃Ta(110)", "rev-vdW-DF2": 0.7, "r²SCAN+rVV10": 0.85, "optB88-vdW": 0.71, "RPBE": 0.67}, {"member": "Al₃Ti(110)", "rev-vdW-DF2": 0.84, "r²SCAN+rVV10": 0.93, "optB88-vdW": 0.87, "RPBE": 0.83}, {"member": "D0₂₃-ZrAl₃(110)", "rev-vdW-DF2": 0.38, "r²SCAN+rVV10": 0.37, "optB88-vdW": 0.41, "RPBE": 0.34}, {"member": "γ-TiAl(110)", "rev-vdW-DF2": 0.77, "r²SCAN+rVV10": 0.87, "optB88-vdW": 0.8, "RPBE": 0.78}], "agreement": {"margin": 0.05, "all methods but RPBE": {"on_each_member's_sign": {"agree": 5, "disagree": 0}, "on_each_pair's_order": {"agree": 9, "disagree": 0, "too_close_to_tell": 1}}, "all methods": {"on_each_member's_sign": {"agree": 4, "disagree": 0, "too_close_to_tell": 1}, "on_each_pair's_order": {"agree": 8, "disagree": 0, "too_close_to_tell": 2}}, "r²SCAN+rVV10 against rev-vdW-DF2": {"on_each_member's_sign": {"agree": 5, "disagree": 0}, "on_each_pair's_order": {"agree": 9, "disagree": 0, "too_close_to_tell": 1}, "mean_difference": 0.056, "mean_absolute_difference_as_percent_of_the_mean_size": 13.8, "mean_absolute_difference_in_changes_between_members_as_percent_of_their_mean_size": 30.5}, "optB88-vdW against rev-vdW-DF2": {"on_each_member's_sign": {"agree": 5, "disagree": 0}, "on_each_pair's_order": {"agree": 10, "disagree": 0}, "mean_difference": 0.03, "mean_absolute_difference_as_percent_of_the_mean_size": 5.2, "mean_absolute_difference_in_changes_between_members_as_percent_of_their_mean_size": 4.8}, "RPBE against rev-vdW-DF2": {"on_each_member's_sign": {"agree": 4, "disagree": 0, "too_close_to_tell": 1}, "on_each_pair's_order": {"agree": 9, "disagree": 0, "too_close_to_tell": 1}, "mean_difference": -0.06, "mean_absolute_difference_as_percent_of_the_mean_size": 11.1, "mean_absolute_difference_in_changes_between_members_as_percent_of_their_mean_size": 30.5}}}, {"quantity": "the barrier, as the rise from the reactants to the highest of them, the top and the products, in eV", "methods_and_checks": ["Plane-wave PAW DFT. rev-vdW-DF2 made the structures and vibrations, from starts that learned potentials proposed, and r²SCAN+rVV10, optB88-vdW and RPBE are single points on those structures. optB88-vdW is close kin to rev-vdW-DF2, so their agreement shows little, and RPBE has no dispersion, so it binds large fragments too weakly. A star marks what is adsorbed. Each fragment is alone in its cell on a clean face, where a film that grows is crowded and rough. Energies are electronic, with no zero-point energy unless they say so. Against 15 barriers of small molecules on Ru, Rh, Ir and NiAl, derived from measurements (three are those of functionals that match molecular beams, one of them RPBE), the mean absolute error was 0.41 eV (46% of the mean size) in rev-vdW-DF2, 0.50 (55%) in r²SCAN+rVV10, 0.35 (39%) in optB88-vdW and 0.16 (18%) in RPBE. On average rev-vdW-DF2 put the 7 from the gas 0.56 eV (77%) too low, the 5 splittings on the surface 0.29 eV (31%) too low and the 3 recombinations 0.28 eV (22%) too high. In rev-vdW-DF2, 29 differences between them of over 0.2 eV (0.87 on average) were 58% off, and 86% had the right sign. So rev-vdW-DF2 missed our pass mark (0.2 eV and 25%, with differences under 50% off and 85% right in sign). RPBE met it. Trends between faces are barely tested. No measured case had a halogen, a precursor or a large ligand, or was on Mo or a silicide. In all 26 whole reactions that were checked against tabulated enthalpies (of metal halides, carbonyls and RuO₄), all four methods put the way from the gaseous precursor to the film too far uphill, by a mean 1.6 to 1.9 eV a molecule (47% to 57% of the mean size). Their spread doesn't show this error, and how it's shared among the steps is unknown."], "members": [{"member": "Al₃Sc(111)", "rev-vdW-DF2": 0.4, "r²SCAN+rVV10": 0.42, "optB88-vdW": 0.41, "RPBE": 0.2}, {"member": "Al₃Ta(110)", "rev-vdW-DF2": 0.7, "r²SCAN+rVV10": 0.85, "optB88-vdW": 0.71, "RPBE": 0.67}, {"member": "Al₃Ti(110)", "rev-vdW-DF2": 0.84, "r²SCAN+rVV10": 0.93, "optB88-vdW": 0.87, "RPBE": 0.83}, {"member": "D0₂₃-ZrAl₃(110)", "rev-vdW-DF2": 0.52, "r²SCAN+rVV10": 0.62, "optB88-vdW": 0.53, "RPBE": 0.52}, {"member": "γ-TiAl(110)", "rev-vdW-DF2": 0.77, "r²SCAN+rVV10": 0.87, "optB88-vdW": 0.8, "RPBE": 0.78}], "agreement": {"margin": 0.05, "all methods but RPBE": {"on_each_member's_sign": {"agree": 5, "disagree": 0}, "on_each_pair's_order": {"agree": 9, "disagree": 0, "too_close_to_tell": 1}}, "all methods": {"on_each_member's_sign": {"agree": 5, "disagree": 0}, "on_each_pair's_order": {"agree": 8, "disagree": 0, "too_close_to_tell": 2}}, "r²SCAN+rVV10 against rev-vdW-DF2": {"on_each_member's_sign": {"agree": 5, "disagree": 0}, "on_each_pair's_order": {"agree": 9, "disagree": 0, "too_close_to_tell": 1}, "mean_difference": 0.092, "mean_absolute_difference_as_percent_of_the_mean_size": 14.2, "mean_absolute_difference_in_changes_between_members_as_percent_of_their_mean_size": 23.9}, "optB88-vdW against rev-vdW-DF2": {"on_each_member's_sign": {"agree": 5, "disagree": 0}, "on_each_pair's_order": {"agree": 10, "disagree": 0}, "mean_difference": 0.018, "mean_absolute_difference_as_percent_of_the_mean_size": 2.8, "mean_absolute_difference_in_changes_between_members_as_percent_of_their_mean_size": 5.3}, "RPBE against rev-vdW-DF2": {"on_each_member's_sign": {"agree": 5, "disagree": 0}, "on_each_pair's_order": {"agree": 9, "disagree": 0, "too_close_to_tell": 1}, "mean_difference": -0.046, "mean_absolute_difference_as_percent_of_the_mean_size": 7.7, "mean_absolute_difference_in_changes_between_members_as_percent_of_their_mean_size": 39.8}}}]}